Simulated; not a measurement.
{"formula": "LaAu3F12", "space_group": "R-3c", "property": "orbital make-up of the electronic states", "method": {"name": "r²SCAN, with Löwdin's projections of the states", "program": "our DFT code", "known_error": "In our tests on 61 crystals, our DFT code and VASP agreed within 0.05 eV on a centre and 1 point on a share nine times in ten, but another choice of orbitals often changes a share by 10 to 60% of itself, and typically moves a centre by 0.1 eV, or by 0.3 for an early metal's d and 0.7 for a metal's p."}, "notes": ["Our DFT code projects the states on free atoms' orbitals, made orthogonal by Löwdin's method, and our own script averages over energy, so counts and shares are approximate.", "A shell's centre is the mean energy of the middle 80% of its filled states, over all its element's atoms, and its marks are the means around their 10% and 90% points. Its count includes its share of the bonds, so a formally empty shell has one too.", "What a shell has below the lowest energy that is counted, as in the 2s bands of N, O and F, is left out, so its count can be short.", "Energies are from the valence-band top, and states are counted down to −12 eV. A shell may have gaps between its marks, so its centre is a mean and needn't be a level. Weight in a distant band can pull a mark far out, and the centre too.", "The shares of the highest filled and the lowest empty state are means over any states that are degenerate with them. Those within 0.3 eV can differ, since a flatter band nearby can outweigh that state.", "The rest of the states lies in shells that aren't named, such as most elements' outer s, or in no orbital, as between the atoms. Most metals' empty p shells aren't projected on, so their neighbours' counts and shares take in part of that weight.", "The d shell of La is wide enough to take in part of the neighbours' states, so its weight in the filled states can be too high.", "The f shell of La is empty in the free atom, so its count is mixed in from other states, and its weight in the filled states depends much on the projection.", "These states are calculated without spin–orbit coupling, which would split Au 5d.", "The remaining notes are on the crystal's structure and ground state.", "In our tests on compounds of Rh, Ir, Pd, Pt or Au with oxygen or a halogen, the gap in r²SCAN was typically 30 to 50% narrower than HSE06's, which may itself be too wide.", "With spin–orbit coupling a gap in r²SCAN is usually too narrow, so it needn't be nearer the real one than the gap without."], "caution": "The crystal's structure or ground state is in some doubt; see the notes after the results.", "structure": {"cell": {"a": 10.636, "c": 16.287}, "sites": [["La", "6a", 0, 0, 0.25], ["Au", "18e", 0.4118, 0, 0.25], ["F", "18e", 0.2283, 0, 0.25], ["F", "18e", 0.5909, 0, 0.25], ["F", "36f", 0.0146, 0.1629, 0.8614]], "relaxed_in": "r²SCAN", "starting_structure": "a calculated one from the Open Quantum Materials Database"}, "values": {"filled_shells": {"La 5d": {"electrons_per_atom": 0.8, "centre_eV": -3.86, "lower_mark_eV": -6.2, "upper_mark_eV": -1.3}, "La 4f": {"electrons_per_atom": 0.2, "centre_eV": -2.93, "lower_mark_eV": -5.6, "upper_mark_eV": -0.6}, "Au 5d": {"electrons_per_atom": 8.6, "centre_eV": -2.68, "lower_mark_eV": -5.8, "upper_mark_eV": -0.2}, "F 2p": {"electrons_per_atom": 5.5, "centre_eV": -2.74, "lower_mark_eV": -5.3, "upper_mark_eV": -0.5}}, "shares_within_0.3_eV_of_the_valence_band_top_percent": {"F 2p": 58, "Au 5d": 40, "the rest": 1}, "shares_within_0.3_eV_of_the_conduction_band_bottom_percent": {"Au 5d": 49, "F 2p": 42, "La 5d": 2, "La 4f": 1, "the rest": 5}, "shares_of_the_highest_filled_state_percent": {"F 2p": 61, "Au 5d": 38, "the rest": 1}, "shares_of_the_lowest_empty_state_percent": {"Au 5d": 51, "F 2p": 41, "the rest": 7}}, "ground_state": {"method": "r²SCAN", "program": "our DFT code", "energy_above_hull_meV_per_atom": 0, "magnetic_order": "none"}, "notes_on_the_results": {"notes": ["The remaining notes are on the crystal's structure and ground state.", "The crystal's relaxation moved far from the starting structure.", "The ground state's band edges weren't searched for again with spin–orbit coupling, so its gap with that may be too wide."]}, "run_times": {"this_property": ["Our DFT code, r²SCAN single point with density of states (32 atoms, 3×3×3 k-mesh, 7×7×7 k-mesh for the density of states): 41 s on 16 vCPUs (AMD EPYC)."]}}